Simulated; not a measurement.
{"formula": "Ca3RhIn", "space_group": "Fmmm", "property": "electric field gradients and quadrupole couplings", "method": {"name": "r²SCAN", "program": "dft", "known_error": "In our tests on 74 crystals, 83 quadrupole couplings of various elements lay typically 10% from the measured ones, and within 25% four times in five, though small ones can be far off."}, "notes": ["Spin–orbit coupling is left out, which can move the gradients at and beside In. In our tests it moved some heavy elements' by next to nothing, and Bi's in Bi₂Se₃ by over half."], "caution": "Some of these results are doubtful; see the notes after them.", "values": {"sites": null}, "structure": {"cell": {"a": 6.666, "b": 9.874, "c": 16.383}, "sites": [["Ca", "8i", 0, 0, 0.2019], ["Ca", "16m", 0, 0.196, 0.39], ["Rh", "8f", 0.25, 0.25, 0.25], ["In", "8g", 0.2097, 0, 0]], "relaxed_in": "r²SCAN", "starting_structure": "a calculated one from the Alexandria database"}, "ground_state": {"method": "r²SCAN", "program": "dft", "energy_above_hull_meV_per_atom": 45, "magnetic_order": "none"}, "notes_on_the_results": {"notes": ["The gradients are for atoms at rest. Vzz is the tensor's principal value of largest size, in 10²¹ V/m², and η its asymmetry. C_Q is the size of eQVzz/h, for ¹¹⁵In, which has spin 9/2 and Q = +772 mb (Stone, IAEA, INDC(NDS)-0833, 2021). A site's number counts its element's sites in the structure's order. None is given as a value, since a gradient at In didn't settle.", "The gradient at In didn't settle, since its Vzz of about −0.94 changes by 0.30 on a coarser mesh of k-points.", "Vzz at other sites: Ca1 +2.02, Ca2 +2.06, Rh −8.37 (with η = 0.94, so of unsure sign).", "At another element's site that isn't called unsure, a coarser mesh of k-points may change the gradient by up to a quarter, or by 0.04 × 10²¹ V/m² where it is small."]}, "run_times": {"this_property": ["r²SCAN single point with electric field gradients, 2 runs (10 atoms): 15 s (720 k-points) and 23 s (1,500 k-points) on 16 vCPUs (AMD EPYC)."]}}